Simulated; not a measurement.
{"material": "amorphous Sr₀.₈B₀.₂O₁.₁ on GaN", "family": "amorphous insulators on GaN and silicon carbide", "design": {"channel": "GaN", "host": "Sr", "guest": "B", "share": 0.2, "nitrogen": 0}, "what": "one periodic stack of amorphous Sr₀.₈B₀.₂O₁.₁ and GaN(0001), with two interfaces", "formula": "Ga120Sr40B10H18N120O64", "method": "Quenched from the melt with the learned potential PET-MAD, and partly relaxed in r²SCAN with the channel's inner planes held. The barriers use this stack's line-up, HSE06 edges for the channel, and dielectric-dependent PBE0 edges for the vibrating glass. The channel is two mirrored halves, whose backs are capped with hydrogen and face each other across a gap.", "check_against_measurements": {"summary": "Barriers for holes were compared with 18 photoemission values from three groups, mostly of simple oxides on GaN. A change of insulator within one group's values was 0.63 eV off, against 1.03 eV for predicting no change, but among the metal oxides alone it was hardly better than predicting no change. Barriers for electrons failed the same check (1.6 eV off, no better than no change), and oxynitrides, the interface's own dipole and the other properties are unchecked.", "properties": {"barrier for holes": {"bar": "missed, with an error in a change of 0.63 eV, where 0.5 was allowed and predicting no change gives 1.03", "least_change_taken_as_resolved": "0.65 eV"}}, "failed": {"barrier for electrons": "an error in a change of 1.63 eV, against a bar of 0.50 and 1.60 for predicting no change"}}, "known_limit": "Against 12 measured cases on GaN and SiC, ten of this method's conduction edges were within about 0.8 eV, as often high as low. MgO's was about 3 eV too low, and that of an oxide of Al and Ti 1.5 eV too high. So a change in the barrier for electrons between insulators was no better than predicting none.", "caveats": ["By our own rule, a cell is partly crystallised if its cations' strongest Bragg peak is over half a perfect crystal's. Glassy ones have 0.15 to 0.4 of it, and some lie between.", "The hybrid's gaps of these glasses can miss those of real films by about 2 eV either way. Silica's is 9.9 eV against a measured 8.9 (Afanas'ev and Stesmans, 2000), and MgO's barriers on GaN are 2.3 eV for holes and 0.1 for electrons, against a measured 1.2 and 2.8 (Supardan and colleagues, 2019)."], "quench_ps": 13.8, "partly_crystallised": false, "strongest_bragg_peak_of_the_cations": 0.228, "barriers_ev": {"electrons": 1.766, "holes": 0.197}, "r2scan_gap_at_one_k_point_ev": 1.159, "largest_force_left_ev_angstrom": 0.148, "structure_from_learned_potential": {"lattice_angstrom": [[9.567, 5.524, 0.0], [-9.567, 5.524, 0.0], [0.0, 0.0, 49.526]], "sites_fractional": [["Ga", 0.009, 0.5175, 0.5689], ["Ga", 0.1758, 0.839, 0.5702], ["Ga", 0.9901, 0.9902, 0.5699], ["Ga", 0.1736, 0.3296, 0.5707], ["Ga", 0.3396, 0.6649, 0.5681], ["Ga", 0.3294, 0.1599, 0.56], ["Ga", 0.5024, 0.5015, 0.5668], ["Ga", 0.6737, 0.8427, 0.5549], ["Ga", 0.5126, 0.9976, 0.5674], ["Ga", 0.6647, 0.3365, 0.5671], ["Ga", 0.8434, 0.6679, 0.5611], ["Ga", 0.844, 0.1843, 0.5699], ["N", 0.1796, 0.6771, 0.5542], ["N", 0.3457, 0.0014, 0.5533], ["N", 0.1588, 0.1559, 0.5542], ["N", 0.3364, 0.4962, 0.5542], ["N", 0.5007, 0.8298, 0.5512], ["N", 0.4972, 0.3328, 0.5534], ["N", 0.6737, 0.6706, 0.5532], ["N", 0.8397, 0.0137, 0.5532], ["N", 0.6727, 0.1741, 0.5548], ["N", 0.8314, 0.4969, 0.5529], ["N", 0.0071, 0.8357, 0.5539], ["N", 0.0138, 0.3474, 0.5557], ["Ga", 0.1683, 0.6681, 0.5151], ["Ga", 0.3345, 0.9978, 0.5139], ["Ga", 0.1641, 0.1663, 0.5142], ["Ga", 0.3323, 0.4991, 0.5149], ["Ga", 0.4958, 0.8324, 0.5125], ["Ga", 0.5009, 0.334, 0.5134], ["Ga", 0.6665, 0.6642, 0.5124], ["Ga", 0.8388, 0.0068, 0.5133], ["Ga", 0.6679, 0.1674, 0.5151], ["Ga", 0.8338, 0.4978, 0.5134], ["Ga", 0.0035, 0.8359, 0.5141], ["Ga", 0.0029, 0.3364, 0.5158], ["N", 0.0, 0.5, 0.5012], ["N", 0.1667, 0.8333, 0.5012], ["N", 0.0, 0.0, 0.5012], ["N", 0.1667, 0.3333, 0.5012], ["N", 0.3333, 0.6667, 0.5012], ["N", 0.3333, 0.1667, 0.5012], ["N", 0.5, 0.5, 0.5012], ["N", 0.6667, 0.8333, 0.5012], ["N", 0.5, 0.0, 0.5012], ["N", 0.6667, 0.3333, 0.5012], ["N", 0.8333, 0.6667, 0.5012], ["N", 0.8333, 0.1667, 0.5012], ["Ga", 0.0, 0.5, 0.4616], ["Ga", 0.1667, 0.8333, 0.4616], ["Ga", 0.0, 0.0, 0.4616], ["Ga", 0.1667, 0.3333, 0.4616], ["Ga", 0.3333, 0.6667, 0.4616], ["Ga", 0.3333, 0.1667, 0.4616], ["Ga", 0.5, 0.5, 0.4616], ["Ga", 0.6667, 0.8333, 0.4616], ["Ga", 0.5, 0.0, 0.4616], ["Ga", 0.6667, 0.3333, 0.4616], ["Ga", 0.8333, 0.6667, 0.4616], ["Ga", 0.8333, 0.1667, 0.4616], ["N", 0.1667, 0.6667, 0.4487], ["N", 0.3333, 1.0, 0.4487], ["N", 0.1667, 0.1667, 0.4487], ["N", 0.3333, 0.5, 0.4487], ["N", 0.5, 0.8333, 0.4487], ["N", 0.5, 0.3333, 0.4487], ["N", 0.6667, 0.6667, 0.4487], ["N", 0.8333, 1.0, 0.4487], ["N", 0.6667, 0.1667, 0.4487], ["N", 0.8333, 0.5, 0.4487], ["N", 0.0, 0.8333, 0.4487], ["N", 1.0, 0.3333, 0.4487], ["Ga", 0.1667, 0.6667, 0.4092], ["Ga", 0.3333, 1.0, 0.4092], ["Ga", 0.1667, 0.1667, 0.4092], ["Ga", 0.3333, 0.5, 0.4092], ["Ga", 0.5, 0.8333, 0.4092], ["Ga", 0.5, 0.3333, 0.4092], ["Ga", 0.6667, 0.6667, 0.4092], ["Ga", 0.8333, 1.0, 0.4092], ["Ga", 0.6667, 0.1667, 0.4092], ["Ga", 0.8333, 0.5, 0.4092], ["Ga", 0.0, 0.8333, 0.4092], ["Ga", 1.0, 0.3333, 0.4092], ["N", 0.0, 0.5, 0.3963], ["N", 0.1667, 0.8333, 0.3963], ["N", 0.0, 0.0, 0.3963], ["N", 0.1667, 0.3333, 0.3963], ["N", 0.3333, 0.6667, 0.3963], ["N", 0.3333, 0.1667, 0.3963], ["N", 0.5, 0.5, 0.3963], ["N", 0.6667, 0.8333, 0.3963], ["N", 0.5, 0.0, 0.3963], ["N", 0.6667, 0.3333, 0.3963], ["N", 0.8333, 0.6667, 0.3963], ["N", 0.8333, 0.1667, 0.3963], ["Ga", 0.0, 0.5, 0.3568], ["Ga", 0.1667, 0.8333, 0.3568], ["Ga", 0.0, 0.0, 0.3568], ["Ga", 0.1667, 0.3333, 0.3568], ["Ga", 0.3333, 0.6667, 0.3568], ["Ga", 0.3333, 0.1667, 0.3568], ["Ga", 0.5, 0.5, 0.3568], ["Ga", 0.6667, 0.8333, 0.3568], ["Ga", 0.5, 0.0, 0.3568], ["Ga", 0.6667, 0.3333, 0.3568], ["Ga", 0.8333, 0.6667, 0.3568], ["Ga", 0.8333, 0.1667, 0.3568], ["N", 0.1667, 0.6667, 0.3438], ["N", 0.3333, 1.0, 0.3438], ["N", 0.1667, 0.1667, 0.3438], ["N", 0.3333, 0.5, 0.3438], ["N", 0.5, 0.8333, 0.3438], ["N", 0.5, 0.3333, 0.3438], ["N", 0.6667, 0.6667, 0.3438], ["N", 0.8333, 1.0, 0.3438], ["N", 0.6667, 0.1667, 0.3438], ["N", 0.8333, 0.5, 0.3438], ["N", 0.0, 0.8333, 0.3438], ["N", 1.0, 0.3333, 0.3438], ["H", 0.3333, 1.0, 0.3232], ["H", 0.1667, 0.1667, 0.3232], ["H", 0.3333, 0.5, 0.3232], ["H", 0.5, 0.8333, 0.3232], ["H", 0.6667, 0.6667, 0.3232], ["H", 0.6667, 0.1667, 0.3232], ["H", 0.8333, 0.5, 0.3232], ["H", 0.0, 0.8333, 0.3232], ["H", 1.0, 0.3333, 0.3232], ["Ga", 0.012, 0.5075, 0.9967], ["Ga", 0.1683, 0.8371, 0.9984], ["Ga", 0.9919, 0.9937, 0.0084], ["Ga", 0.1556, 0.328, 0.0088], ["Ga", 0.3486, 0.659, 0.9991], ["Ga", 0.3305, 0.1741, 0.9977], ["Ga", 0.4886, 0.5054, 0.0007], ["Ga", 0.678, 0.8225, 0.0013], ["Ga", 0.5035, 0.9991, 0.9967], ["Ga", 0.6681, 0.3445, 0.9965], ["Ga", 0.8296, 0.6816, 0.9996], ["Ga", 0.8309, 0.1649, 0.9966], ["N", 0.1809, 0.6729, 0.0109], ["N", 0.3364, 0.0065, 0.0108], ["N", 0.1606, 0.1623, 0.014], ["N", 0.321, 0.4895, 0.0166], ["N", 0.5095, 0.8327, 0.0114], ["N", 0.4978, 0.339, 0.0113], ["N", 0.6582, 0.6544, 0.0159], ["N", 0.8293, 0.0013, 0.0141], ["N", 0.6677, 0.1727, 0.0106], ["N", 0.8416, 0.5124, 0.0096], ["N", 0.0005, 0.8324, 0.0148], ["N", 0.9908, 0.3318, 0.013], ["Ga", 0.1688, 0.6673, 0.0511], ["Ga", 0.3345, 0.0009, 0.0509], ["Ga", 0.1684, 0.1661, 0.0543], ["Ga", 0.3341, 0.501, 0.0548], ["Ga", 0.501, 0.834, 0.0515], ["Ga", 0.5008, 0.3345, 0.0513], ["Ga", 0.666, 0.665, 0.0539], ["Ga", 0.8305, 0.0009, 0.0535], ["Ga", 0.6662, 0.1677, 0.0506], ["Ga", 0.8342, 0.5014, 0.0506], ["Ga", 0.0002, 0.8305, 0.0538], ["Ga", 0.9955, 0.3333, 0.0529], ["N", 0.0, 0.5, 0.0654], ["N", 0.1667, 0.8333, 0.0654], ["N", 0.0, 0.0, 0.0654], ["N", 0.1667, 0.3333, 0.0654], ["N", 0.3333, 0.6667, 0.0654], ["N", 0.3333, 0.1667, 0.0654], ["N", 0.5, 0.5, 0.0654], ["N", 0.6667, 0.8333, 0.0654], ["N", 0.5, 0.0, 0.0654], ["N", 0.6667, 0.3333, 0.0654], ["N", 0.8333, 0.6667, 0.0654], ["N", 0.8333, 0.1667, 0.0654], ["Ga", 0.0, 0.5, 0.1049], ["Ga", 0.1667, 0.8333, 0.1049], ["Ga", 0.0, 0.0, 0.1049], ["Ga", 0.1667, 0.3333, 0.1049], ["Ga", 0.3333, 0.6667, 0.1049], ["Ga", 0.3333, 0.1667, 0.1049], ["Ga", 0.5, 0.5, 0.1049], ["Ga", 0.6667, 0.8333, 0.1049], ["Ga", 0.5, 0.0, 0.1049], ["Ga", 0.6667, 0.3333, 0.1049], ["Ga", 0.8333, 0.6667, 0.1049], ["Ga", 0.8333, 0.1667, 0.1049], ["N", 0.1667, 0.6667, 0.1178], ["N", 0.3333, 1.0, 0.1178], ["N", 0.1667, 0.1667, 0.1178], ["N", 0.3333, 0.5, 0.1178], ["N", 0.5, 0.8333, 0.1178], ["N", 0.5, 0.3333, 0.1178], ["N", 0.6667, 0.6667, 0.1178], ["N", 0.8333, 1.0, 0.1178], ["N", 0.6667, 0.1667, 0.1178], ["N", 0.8333, 0.5, 0.1178], ["N", 0.0, 0.8333, 0.1178], ["N", 1.0, 0.3333, 0.1178], ["Ga", 0.1667, 0.6667, 0.1573], ["Ga", 0.3333, 1.0, 0.1573], ["Ga", 0.1667, 0.1667, 0.1573], ["Ga", 0.3333, 0.5, 0.1573], ["Ga", 0.5, 0.8333, 0.1573], ["Ga", 0.5, 0.3333, 0.1573], ["Ga", 0.6667, 0.6667, 0.1573], ["Ga", 0.8333, 1.0, 0.1573], ["Ga", 0.6667, 0.1667, 0.1573], ["Ga", 0.8333, 0.5, 0.1573], ["Ga", 0.0, 0.8333, 0.1573], ["Ga", 1.0, 0.3333, 0.1573], ["N", 0.0, 0.5, 0.1702], ["N", 0.1667, 0.8333, 0.1702], ["N", 0.0, 0.0, 0.1702], ["N", 0.1667, 0.3333, 0.1702], ["N", 0.3333, 0.6667, 0.1702], ["N", 0.3333, 0.1667, 0.1702], ["N", 0.5, 0.5, 0.1702], ["N", 0.6667, 0.8333, 0.1702], ["N", 0.5, 0.0, 0.1702], ["N", 0.6667, 0.3333, 0.1702], ["N", 0.8333, 0.6667, 0.1702], ["N", 0.8333, 0.1667, 0.1702], ["Ga", 0.0, 0.5, 0.2098], ["Ga", 0.1667, 0.8333, 0.2098], ["Ga", 0.0, 0.0, 0.2098], ["Ga", 0.1667, 0.3333, 0.2098], ["Ga", 0.3333, 0.6667, 0.2098], ["Ga", 0.3333, 0.1667, 0.2098], ["Ga", 0.5, 0.5, 0.2098], ["Ga", 0.6667, 0.8333, 0.2098], ["Ga", 0.5, 0.0, 0.2098], ["Ga", 0.6667, 0.3333, 0.2098], ["Ga", 0.8333, 0.6667, 0.2098], ["Ga", 0.8333, 0.1667, 0.2098], ["N", 0.1667, 0.6667, 0.2227], ["N", 0.3333, 1.0, 0.2227], ["N", 0.1667, 0.1667, 0.2227], ["N", 0.3333, 0.5, 0.2227], ["N", 0.5, 0.8333, 0.2227], ["N", 0.5, 0.3333, 0.2227], ["N", 0.6667, 0.6667, 0.2227], ["N", 0.8333, 1.0, 0.2227], ["N", 0.6667, 0.1667, 0.2227], ["N", 0.8333, 0.5, 0.2227], ["N", 0.0, 0.8333, 0.2227], ["N", 1.0, 0.3333, 0.2227], ["H", 0.3333, 1.0, 0.2433], ["H", 0.1667, 0.1667, 0.2433], ["H", 0.3333, 0.5, 0.2433], ["H", 0.5, 0.8333, 0.2433], ["H", 0.6667, 0.6667, 0.2433], ["H", 0.6667, 0.1667, 0.2433], ["H", 0.8333, 0.5, 0.2433], ["H", 0.0, 0.8333, 0.2433], ["H", 1.0, 0.3333, 0.2433], ["O", 0.8696, 0.8773, 0.9098], ["Sr", 0.4548, 0.4253, 0.8611], ["Sr", 0.3482, 0.837, 0.631], ["Sr", 0.8432, 0.3439, 0.9359], ["Sr", 0.4826, 0.3801, 0.7424], ["Sr", 0.2303, 0.3567, 0.8082], ["O", 0.2533, 0.0556, 0.8653], ["O", 0.3744, 0.6635, 0.6036], ["O", 0.7487, 0.9343, 0.6573], ["O", 0.9319, 0.5734, 0.9078], ["Sr", 0.4713, 0.0698, 0.7603], ["O", 0.9577, 0.6288, 0.8026], ["O", 0.2292, 0.9349, 0.7714], ["O", 0.2502, 0.9644, 0.909], ["O", 0.3007, 0.2097, 0.9628], ["O", 0.1523, 0.6853, 0.7083], ["Sr", 0.8146, 0.3633, 0.7931], ["O", 0.462, 0.9896, 0.8212], ["Sr", 0.052, 0.7127, 0.7522], ["O", 0.1186, 0.7278, 0.8403], ["Sr", 0.9866, 0.7818, 0.8766], ["O", 0.5738, 0.319, 0.7818], ["O", 0.8706, 0.2261, 0.6055], ["Sr", 0.4677, 0.1514, 0.9378], ["Sr", 0.7193, 0.7363, 0.7425], ["Sr", 0.3234, 0.1579, 0.6338], ["O", 0.955, 0.1526, 0.7102], ["Sr", 0.1162, 0.062, 0.7555], ["B", 0.0229, 0.6137, 0.8252], ["O", 0.0541, 0.4972, 0.9616], ["O", 0.705, 0.7823, 0.7888], ["B", 0.3131, 0.5286, 0.7522], ["O", 0.9611, 0.8527, 0.7345], ["O", 0.1392, 0.4057, 0.663], ["Sr", 0.6565, 0.1682, 0.6303], ["O", 0.2028, 0.3571, 0.8554], ["Sr", 0.6435, 0.8041, 0.616], ["O", 0.8505, 0.145, 0.9605], ["Sr", 0.157, 0.6998, 0.9323], ["O", 0.4315, 0.3596, 0.6648], ["B", 0.2512, 0.0679, 0.893], ["O", 0.2052, 0.294, 0.6052], ["O", 0.46, 0.6059, 0.7505], ["Sr", 0.7829, 0.412, 0.8694], ["Sr", 0.703, 0.0991, 0.7016], ["O", 0.634, 0.2144, 0.8992], ["Sr", 0.0079, 0.4, 0.7063], ["O", 0.7253, 0.5241, 0.7293], ["Sr", 0.6748, 0.7974, 0.8692], ["Sr", 0.6813, 0.923, 0.9401], ["O", 0.1198, 0.8389, 0.9638], ["Sr", 0.6811, 0.4297, 0.6778], ["O", 0.2905, 0.6008, 0.9085], ["O", 0.238, 0.1759, 0.9044], ["O", 0.6612, 0.2857, 0.7254], ["O", 0.4123, 0.3054, 0.8156], ["B", 0.7576, 0.4185, 0.7341], ["Sr", 0.7434, 0.626, 0.9238], ["O", 0.6652, 0.3651, 0.9597], ["O", 0.4393, 0.5962, 0.9719], ["Sr", 0.9923, 0.1459, 0.6349], ["Sr", 0.3943, 0.7123, 0.7071], ["O", 0.6578, 0.8136, 0.699], ["B", 0.6541, 0.4905, 0.6139], ["O", 0.7931, 0.2855, 0.6681], ["O", 0.6474, 0.3658, 0.6043], ["O", 0.0893, 0.1178, 0.8033], ["Sr", 0.2203, 0.9772, 0.8171], ["Sr", 0.9785, 0.4539, 0.6389], ["O", 0.95, 0.5808, 0.6791], ["Sr", 0.0662, 0.1224, 0.8636], ["O", 0.2108, 0.9196, 0.6036], ["Sr", 0.4845, 0.0091, 0.8731], ["O", 0.5559, 0.9685, 0.6011], ["O", 0.3117, 0.1687, 0.7264], ["O", 0.5048, 0.8187, 0.9004], ["O", 0.8802, 0.4464, 0.7465], ["Sr", 0.3085, 0.4155, 0.9365], ["B", 0.4347, 0.6766, 0.9063], ["Sr", 0.3076, 0.9879, 0.6955], ["O", 0.6677, 0.0098, 0.8417], ["O", 0.9122, 0.9291, 0.6033], ["B", 0.5417, 0.3313, 0.8082], ["O", 0.7896, 0.7952, 0.9725], ["B", 0.6034, 0.0358, 0.8198], ["O", 0.6795, 0.097, 0.7965], ["Sr", 0.8443, 0.0021, 0.8081], ["Sr", 0.0729, 0.9987, 0.941], ["O", 0.6489, 0.3812, 0.8273], ["Sr", 0.9971, 0.788, 0.6305], ["Sr", 0.4741, 0.7366, 0.7965], ["O", 0.0039, 0.6049, 0.5998], ["O", 0.5094, 0.7492, 0.6596], ["O", 0.9857, 0.4795, 0.8341], ["Sr", 0.353, 0.4909, 0.6374], ["O", 0.8973, 0.885, 0.8442], ["O", 0.509, 0.9819, 0.9603], ["Sr", 0.2193, 0.2731, 0.6931], ["O", 0.1632, 0.7724, 0.6638], ["O", 0.4736, 0.9437, 0.7215], ["B", 0.086, 0.6796, 0.6841], ["O", 0.2441, 0.4548, 0.7296], ["Sr", 0.225, 0.5755, 0.859], ["B", 0.638, 0.8304, 0.6721], ["O", 0.4454, 0.0562, 0.6552], ["O", 0.2535, 0.5368, 0.776], ["O", 0.1187, 0.0514, 0.6616], ["O", 0.5092, 0.6057, 0.9094], ["O", 0.4603, 0.6287, 0.8389], ["O", 0.5604, 0.5288, 0.6028], ["Sr", 0.762, 0.6547, 0.8199], ["O", 0.7209, 0.5942, 0.8711], ["Sr", 0.9266, 0.943, 0.6932], ["O", 0.7444, 0.5722, 0.6329]]}, "structure_after_r2scan": {"lattice_angstrom": [[9.567, 5.524, 0.0], [-9.567, 5.524, 0.0], [0.0, 0.0, 49.526]], "sites_fractional": [["Ga", 0.9992, 0.5167, 0.5668], ["Ga", 0.1705, 0.8432, 0.57], ["Ga", 0.9853, 0.9906, 0.5694], ["Ga", 0.1713, 0.3298, 0.5707], ["Ga", 0.3359, 0.6643, 0.5681], ["Ga", 0.3267, 0.1595, 0.5607], ["Ga", 0.504, 0.503, 0.5673], ["Ga", 0.6772, 0.8402, 0.5564], ["Ga", 0.5088, 0.9959, 0.5674], ["Ga", 0.6622, 0.3356, 0.5666], ["Ga", 0.8545, 0.6633, 0.5666], ["Ga", 0.8395, 0.1854, 0.5698], ["N", 0.1744, 0.6767, 0.5548], ["N", 0.3429, 0.0009, 0.5533], ["N", 0.1574, 0.1574, 0.5542], ["N", 0.3362, 0.4969, 0.5545], ["N", 0.5024, 0.8284, 0.552], ["N", 0.4943, 0.3324, 0.5536], ["N", 0.6789, 0.6691, 0.5544], ["N", 0.8369, 0.0161, 0.5527], ["N", 0.6677, 0.1717, 0.5546], ["N", 0.8254, 0.4913, 0.5511], ["N", 0.0041, 0.8376, 0.5536], ["N", 0.0114, 0.348, 0.5557], ["Ga", 0.1679, 0.6685, 0.5152], ["Ga", 0.3342, 0.998, 0.514], ["Ga", 0.1635, 0.1659, 0.5145], ["Ga", 0.3326, 0.499, 0.5152], ["Ga", 0.4971, 0.8323, 0.5132], ["Ga", 0.5005, 0.334, 0.5138], ["Ga", 0.6685, 0.6639, 0.5138], ["Ga", 0.8378, 0.0063, 0.5134], ["Ga", 0.6675, 0.1675, 0.5151], ["Ga", 0.8327, 0.4986, 0.5131], ["Ga", 0.0013, 0.8345, 0.5147], ["Ga", 0.0024, 0.3363, 0.5159], ["N", 0.0, 0.5, 0.5012], ["N", 0.1667, 0.8333, 0.5012], ["N", 0.0, 0.0, 0.5012], ["N", 0.1667, 0.3333, 0.5012], ["N", 0.3333, 0.6667, 0.5012], ["N", 0.3333, 0.1667, 0.5012], ["N", 0.5, 0.5, 0.5012], ["N", 0.6667, 0.8333, 0.5012], ["N", 0.5, 0.0, 0.5012], ["N", 0.6667, 0.3333, 0.5012], ["N", 0.8333, 0.6667, 0.5012], ["N", 0.8333, 0.1667, 0.5012], ["Ga", 0.0, 0.5, 0.4616], ["Ga", 0.1667, 0.8333, 0.4616], ["Ga", 0.0, 0.0, 0.4616], ["Ga", 0.1667, 0.3333, 0.4616], ["Ga", 0.3333, 0.6667, 0.4616], ["Ga", 0.3333, 0.1667, 0.4616], ["Ga", 0.5, 0.5, 0.4616], ["Ga", 0.6667, 0.8333, 0.4616], ["Ga", 0.5, 0.0, 0.4616], ["Ga", 0.6667, 0.3333, 0.4616], ["Ga", 0.8333, 0.6667, 0.4616], ["Ga", 0.8333, 0.1667, 0.4616], ["N", 0.1667, 0.6667, 0.4487], ["N", 0.3333, 1.0, 0.4487], ["N", 0.1667, 0.1667, 0.4487], ["N", 0.3333, 0.5, 0.4487], ["N", 0.5, 0.8333, 0.4487], ["N", 0.5, 0.3333, 0.4487], ["N", 0.6667, 0.6667, 0.4487], ["N", 0.8333, 1.0, 0.4487], ["N", 0.6667, 0.1667, 0.4487], ["N", 0.8333, 0.5, 0.4487], ["N", 0.0, 0.8333, 0.4487], ["N", 1.0, 0.3333, 0.4487], ["Ga", 0.1667, 0.6667, 0.4092], ["Ga", 0.3333, 1.0, 0.4092], ["Ga", 0.1667, 0.1667, 0.4092], ["Ga", 0.3333, 0.5, 0.4092], ["Ga", 0.5, 0.8333, 0.4092], ["Ga", 0.5, 0.3333, 0.4092], ["Ga", 0.6667, 0.6667, 0.4092], ["Ga", 0.8333, 1.0, 0.4092], ["Ga", 0.6667, 0.1667, 0.4092], ["Ga", 0.8333, 0.5, 0.4092], ["Ga", 0.0, 0.8333, 0.4092], ["Ga", 1.0, 0.3333, 0.4092], ["N", 0.0, 0.5, 0.3963], ["N", 0.1667, 0.8333, 0.3963], ["N", 0.0, 0.0, 0.3963], ["N", 0.1667, 0.3333, 0.3963], ["N", 0.3333, 0.6667, 0.3963], ["N", 0.3333, 0.1667, 0.3963], ["N", 0.5, 0.5, 0.3963], ["N", 0.6667, 0.8333, 0.3963], ["N", 0.5, 0.0, 0.3963], ["N", 0.6667, 0.3333, 0.3963], ["N", 0.8333, 0.6667, 0.3963], ["N", 0.8333, 0.1667, 0.3963], ["Ga", 0.0, 0.5, 0.3568], ["Ga", 0.1667, 0.8333, 0.3568], ["Ga", 0.0, 0.0, 0.3568], ["Ga", 0.1667, 0.3333, 0.3568], ["Ga", 0.3333, 0.6667, 0.3568], ["Ga", 0.3333, 0.1667, 0.3568], ["Ga", 0.5, 0.5, 0.3568], ["Ga", 0.6667, 0.8333, 0.3568], ["Ga", 0.5, 0.0, 0.3568], ["Ga", 0.6667, 0.3333, 0.3568], ["Ga", 0.8333, 0.6667, 0.3568], ["Ga", 0.8333, 0.1667, 0.3568], ["N", 0.1667, 0.6667, 0.3438], ["N", 0.3333, 1.0, 0.3438], ["N", 0.1667, 0.1667, 0.3438], ["N", 0.3333, 0.5, 0.3438], ["N", 0.5, 0.8333, 0.3438], ["N", 0.5, 0.3333, 0.3438], ["N", 0.6667, 0.6667, 0.3438], ["N", 0.8333, 1.0, 0.3438], ["N", 0.6667, 0.1667, 0.3438], ["N", 0.8333, 0.5, 0.3438], ["N", 0.0, 0.8333, 0.3438], ["N", 1.0, 0.3333, 0.3438], ["H", 0.3333, 1.0, 0.3232], ["H", 0.1667, 0.1667, 0.3232], ["H", 0.3333, 0.5, 0.3232], ["H", 0.5, 0.8333, 0.3232], ["H", 0.6667, 0.6667, 0.3232], ["H", 0.6667, 0.1667, 0.3232], ["H", 0.8333, 0.5, 0.3232], ["H", 0.0, 0.8333, 0.3232], ["H", 1.0, 0.3333, 0.3232], ["Ga", 0.0123, 0.503, 0.9967], ["Ga", 0.1674, 0.8343, 0.9984], ["Ga", 0.9778, 0.9812, 0.0036], ["Ga", 0.1529, 0.3236, 0.0081], ["Ga", 0.3487, 0.6593, 0.9994], ["Ga", 0.3256, 0.1706, 0.9971], ["Ga", 0.4903, 0.5066, 0.0007], ["Ga", 0.6797, 0.8287, 0.003], ["Ga", 0.5011, 0.998, 0.9971], ["Ga", 0.6645, 0.3411, 0.9958], ["Ga", 0.8369, 0.6818, 0.0008], ["Ga", 0.8289, 0.1628, 0.9976], ["N", 0.1799, 0.67, 0.0109], ["N", 0.3346, 0.0049, 0.0108], ["N", 0.1523, 0.1544, 0.0127], ["N", 0.3201, 0.4871, 0.0161], ["N", 0.5081, 0.8321, 0.012], ["N", 0.4954, 0.3377, 0.0109], ["N", 0.662, 0.6569, 0.015], ["N", 0.8283, 0.0041, 0.0156], ["N", 0.6652, 0.172, 0.0108], ["N", 0.8403, 0.5085, 0.0093], ["N", 0.0045, 0.8327, 0.0155], ["N", 0.9898, 0.3299, 0.0135], ["Ga", 0.1685, 0.6672, 0.051], ["Ga", 0.3339, 0.0007, 0.0508], ["Ga", 0.166, 0.1634, 0.053], ["Ga", 0.3333, 0.5003, 0.0544], ["Ga", 0.501, 0.8342, 0.0518], ["Ga", 0.5002, 0.3339, 0.051], ["Ga", 0.6663, 0.665, 0.0537], ["Ga", 0.8327, 0.0018, 0.0539], ["Ga", 0.6663, 0.1676, 0.0506], ["Ga", 0.8342, 0.5008, 0.0505], ["Ga", 0.0011, 0.8325, 0.0537], ["Ga", 0.9957, 0.3329, 0.0529], ["N", 0.0, 0.5, 0.0654], ["N", 0.1667, 0.8333, 0.0654], ["N", 0.0, 0.0, 0.0654], ["N", 0.1667, 0.3333, 0.0654], ["N", 0.3333, 0.6667, 0.0654], ["N", 0.3333, 0.1667, 0.0654], ["N", 0.5, 0.5, 0.0654], ["N", 0.6667, 0.8333, 0.0654], ["N", 0.5, 0.0, 0.0654], ["N", 0.6667, 0.3333, 0.0654], ["N", 0.8333, 0.6667, 0.0654], ["N", 0.8333, 0.1667, 0.0654], ["Ga", 0.0, 0.5, 0.1049], ["Ga", 0.1667, 0.8333, 0.1049], ["Ga", 0.0, 0.0, 0.1049], ["Ga", 0.1667, 0.3333, 0.1049], ["Ga", 0.3333, 0.6667, 0.1049], ["Ga", 0.3333, 0.1667, 0.1049], ["Ga", 0.5, 0.5, 0.1049], ["Ga", 0.6667, 0.8333, 0.1049], ["Ga", 0.5, 0.0, 0.1049], ["Ga", 0.6667, 0.3333, 0.1049], ["Ga", 0.8333, 0.6667, 0.1049], ["Ga", 0.8333, 0.1667, 0.1049], ["N", 0.1667, 0.6667, 0.1178], ["N", 0.3333, 1.0, 0.1178], ["N", 0.1667, 0.1667, 0.1178], ["N", 0.3333, 0.5, 0.1178], ["N", 0.5, 0.8333, 0.1178], ["N", 0.5, 0.3333, 0.1178], ["N", 0.6667, 0.6667, 0.1178], ["N", 0.8333, 1.0, 0.1178], ["N", 0.6667, 0.1667, 0.1178], ["N", 0.8333, 0.5, 0.1178], ["N", 0.0, 0.8333, 0.1178], ["N", 1.0, 0.3333, 0.1178], ["Ga", 0.1667, 0.6667, 0.1573], ["Ga", 0.3333, 1.0, 0.1573], ["Ga", 0.1667, 0.1667, 0.1573], ["Ga", 0.3333, 0.5, 0.1573], ["Ga", 0.5, 0.8333, 0.1573], ["Ga", 0.5, 0.3333, 0.1573], ["Ga", 0.6667, 0.6667, 0.1573], ["Ga", 0.8333, 1.0, 0.1573], ["Ga", 0.6667, 0.1667, 0.1573], ["Ga", 0.8333, 0.5, 0.1573], ["Ga", 0.0, 0.8333, 0.1573], ["Ga", 1.0, 0.3333, 0.1573], ["N", 0.0, 0.5, 0.1702], ["N", 0.1667, 0.8333, 0.1702], ["N", 0.0, 0.0, 0.1702], ["N", 0.1667, 0.3333, 0.1702], ["N", 0.3333, 0.6667, 0.1702], ["N", 0.3333, 0.1667, 0.1702], ["N", 0.5, 0.5, 0.1702], ["N", 0.6667, 0.8333, 0.1702], ["N", 0.5, 0.0, 0.1702], ["N", 0.6667, 0.3333, 0.1702], ["N", 0.8333, 0.6667, 0.1702], ["N", 0.8333, 0.1667, 0.1702], ["Ga", 0.0, 0.5, 0.2098], ["Ga", 0.1667, 0.8333, 0.2098], ["Ga", 0.0, 0.0, 0.2098], ["Ga", 0.1667, 0.3333, 0.2098], ["Ga", 0.3333, 0.6667, 0.2098], ["Ga", 0.3333, 0.1667, 0.2098], ["Ga", 0.5, 0.5, 0.2098], ["Ga", 0.6667, 0.8333, 0.2098], ["Ga", 0.5, 0.0, 0.2098], ["Ga", 0.6667, 0.3333, 0.2098], ["Ga", 0.8333, 0.6667, 0.2098], ["Ga", 0.8333, 0.1667, 0.2098], ["N", 0.1667, 0.6667, 0.2227], ["N", 0.3333, 1.0, 0.2227], ["N", 0.1667, 0.1667, 0.2227], ["N", 0.3333, 0.5, 0.2227], ["N", 0.5, 0.8333, 0.2227], ["N", 0.5, 0.3333, 0.2227], ["N", 0.6667, 0.6667, 0.2227], ["N", 0.8333, 1.0, 0.2227], ["N", 0.6667, 0.1667, 0.2227], ["N", 0.8333, 0.5, 0.2227], ["N", 0.0, 0.8333, 0.2227], ["N", 1.0, 0.3333, 0.2227], ["H", 0.3333, 1.0, 0.2433], ["H", 0.1667, 0.1667, 0.2433], ["H", 0.3333, 0.5, 0.2433], ["H", 0.5, 0.8333, 0.2433], ["H", 0.6667, 0.6667, 0.2433], ["H", 0.6667, 0.1667, 0.2433], ["H", 0.8333, 0.5, 0.2433], ["H", 0.0, 0.8333, 0.2433], ["H", 1.0, 0.3333, 0.2433], ["O", 0.8645, 0.8388, 0.9086], ["Sr", 0.4427, 0.4031, 0.8612], ["Sr", 0.3315, 0.8365, 0.6323], ["Sr", 0.8354, 0.3247, 0.9361], ["Sr", 0.4639, 0.3582, 0.7495], ["Sr", 0.205, 0.3214, 0.81], ["O", 0.2307, 0.9921, 0.8628], ["O", 0.3577, 0.664, 0.604], ["O", 0.7207, 0.9356, 0.6581], ["O", 0.9213, 0.538, 0.9073], ["Sr", 0.4509, 0.0146, 0.7666], ["O", 0.934, 0.5879, 0.805], ["O", 0.1991, 0.894, 0.7697], ["O", 0.2541, 0.9172, 0.9066], ["O", 0.2954, 0.2007, 0.9619], ["O", 0.1541, 0.7271, 0.7049], ["Sr", 0.799, 0.3224, 0.7919], ["O", 0.4474, 0.9232, 0.8181], ["Sr", 0.0013, 0.6852, 0.7453], ["O", 0.0963, 0.6692, 0.842], ["Sr", 0.9678, 0.736, 0.8755], ["O", 0.5463, 0.2553, 0.7835], ["O", 0.8558, 0.2362, 0.605], ["Sr", 0.4528, 0.1304, 0.9357], ["Sr", 0.6837, 0.7222, 0.7428], ["Sr", 0.3012, 0.1549, 0.6354], ["O", 0.9276, 0.1535, 0.7062], ["Sr", 0.1057, 0.0396, 0.7579], ["B", 0.9991, 0.5606, 0.8259], ["O", 0.0562, 0.4809, 0.9623], ["O", 0.6724, 0.741, 0.7908], ["B", 0.2808, 0.5056, 0.751], ["O", 0.9272, 0.8515, 0.7361], ["O", 0.1068, 0.3987, 0.6602], ["Sr", 0.6375, 0.169, 0.6305], ["O", 0.1891, 0.316, 0.8579], ["Sr", 0.6224, 0.8049, 0.6166], ["O", 0.842, 0.1339, 0.9617], ["Sr", 0.1502, 0.6813, 0.9317], ["O", 0.4052, 0.3552, 0.6651], ["B", 0.2405, 0.012, 0.8905], ["O", 0.1932, 0.2909, 0.6055], ["O", 0.4275, 0.5832, 0.7487], ["Sr", 0.7635, 0.3664, 0.8683], ["Sr", 0.6778, 0.0994, 0.6999], ["O", 0.6247, 0.177, 0.8997], ["Sr", 0.9791, 0.3914, 0.7035], ["O", 0.7119, 0.5189, 0.7384], ["Sr", 0.6658, 0.7676, 0.8689], ["Sr", 0.6676, 0.9146, 0.9405], ["O", 0.1152, 0.8228, 0.9637], ["Sr", 0.6521, 0.4271, 0.6797], ["O", 0.2871, 0.5857, 0.9097], ["O", 0.2291, 0.1195, 0.9021], ["O", 0.6319, 0.287, 0.7233], ["O", 0.4436, 0.3668, 0.8085], ["B", 0.7339, 0.4049, 0.736], ["Sr", 0.7277, 0.5871, 0.9213], ["O", 0.6601, 0.3575, 0.9589], ["O", 0.4482, 0.6041, 0.9721], ["Sr", 0.9753, 0.1625, 0.6367], ["Sr", 0.3718, 0.7063, 0.7078], ["O", 0.6351, 0.8014, 0.6987], ["B", 0.6474, 0.4893, 0.6148], ["O", 0.7729, 0.296, 0.6676], ["O", 0.6447, 0.3686, 0.6038], ["O", 0.0832, 0.0791, 0.8076], ["Sr", 0.1614, 0.8895, 0.8159], ["Sr", 0.9468, 0.4745, 0.6388], ["O", 0.9235, 0.5869, 0.6868], ["Sr", 0.0584, 0.0756, 0.8615], ["O", 0.2018, 0.9247, 0.6035], ["Sr", 0.4701, 0.9648, 0.8719], ["O", 0.5397, 0.9681, 0.602], ["O", 0.2824, 0.1709, 0.7272], ["O", 0.5071, 0.797, 0.9017], ["O", 0.855, 0.415, 0.7461], ["Sr", 0.3009, 0.4134, 0.9396], ["B", 0.4313, 0.6551, 0.9068], ["Sr", 0.3041, 0.996, 0.6997], ["O", 0.6576, 0.9718, 0.8418], ["O", 0.8939, 0.9302, 0.6019], ["B", 0.5305, 0.3102, 0.8072], ["O", 0.8281, 0.8343, 0.9763], ["B", 0.5926, 0.989, 0.819], ["O", 0.6728, 0.0603, 0.7968], ["Sr", 0.8306, 0.9605, 0.8071], ["Sr", 0.0609, 0.9724, 0.939], ["O", 0.6184, 0.3295, 0.8288], ["Sr", 0.9841, 0.8125, 0.6309], ["Sr", 0.4413, 0.6856, 0.7995], ["O", 0.9614, 0.6242, 0.5941], ["O", 0.4844, 0.7451, 0.66], ["O", 0.9625, 0.4244, 0.8329], ["Sr", 0.3293, 0.4889, 0.6376], ["O", 0.8818, 0.836, 0.8423], ["O", 0.5026, 0.9743, 0.9611], ["Sr", 0.1972, 0.2744, 0.6945], ["O", 0.1131, 0.7236, 0.6572], ["O", 0.4635, 0.939, 0.7231], ["B", 0.0624, 0.6809, 0.6832], ["O", 0.2058, 0.4614, 0.7275], ["Sr", 0.2002, 0.531, 0.8624], ["B", 0.6132, 0.8259, 0.6725], ["O", 0.4273, 0.0533, 0.6573], ["O", 0.2262, 0.4848, 0.7767], ["O", 0.0889, 0.0395, 0.6605], ["O", 0.4978, 0.5765, 0.9098], ["O", 0.4363, 0.6042, 0.8447], ["O", 0.5548, 0.5298, 0.6039], ["Sr", 0.7315, 0.6064, 0.8186], ["O", 0.7045, 0.5546, 0.8714], ["Sr", 0.9013, 0.9416, 0.6937], ["O", 0.7349, 0.5629, 0.6349]]}, "definitions": "The barrier for holes is the channel's valence edge less the insulator's, and that for electrons is the insulator's conduction edge less the channel's. By our own rule, the glass's valence edge passes over one filled level for every 20 anions, which in oxides usually puts it 0.2 to 0.7 eV under the highest, and with nitrogen can put it further. Its conduction edge passes over up to as many empty levels that are spread over fewer than ten atoms.", "run_times": ["r²SCAN and HSE06 on the channel's crystal (4 atoms): 11 s on 16 vCPUs (Intel Xeon).", "melt, quench and vibrations of the glass with PET-MAD, 6 runs (105 atoms): 1,417 to 2,398 s each on 4 vCPUs (AMD EPYC).", "r²SCAN relaxation of the glass in the DFT code, 6 runs (105 atoms): 126 to 584 s each on 16 vCPUs (AMD EPYC, Intel Xeon).", "levels of the glass in the DFT code, once with HSE06 and twice with dielectric-dependent PBE0, 6 runs (105 atoms): 237 to 381 s each on 16 vCPUs (AMD EPYC, Intel Xeon).", "melt and quench of the insulator on the channel with PET-MAD, 10 runs (282 atoms): 996 to 1,590 s each on 16 vCPUs (AMD EPYC).", "r²SCAN relaxation of the stack in the DFT code, 10 runs (372 atoms): 498 to 1,105 s each on 16 vCPUs (AMD EPYC, Intel Xeon)."]}